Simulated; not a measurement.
{"case": "Ni in place of Ti at the interface of TiSi(101) on Si(001)", "method": "The results below are calculated by density functional theory, and not measured. Each follows the name of its functional. The learned potential PET-MAD relaxed 219 starting structures. From its lowest and undistorted sites, r²SCAN in our DFT code (PAW, 500 eV, Gaussian smearing of 0.1 eV) relaxed 22 to 0.02 eV/Å on a shifted 3×3 k-mesh, and gave the listed sites' values on 6×6. The slab has a dipole correction. Its two ends are held, at the distance that PET-MAD's relaxation or else the clean cell gave, unless r²SCAN's stress across it was over 0.3 GPa and so reset that. HSE06, also in our DFT code, ran on the whole cell at r²SCAN's structures. Its value is its difference from r²SCAN on 4×4, added to r²SCAN's. Taking that on 3×3 instead moves the energies and shifts that are given by up to 0.02 eV. For 4 of HSE06's sites our DFT code warned that a state with a gap or unpaired electrons might lie lower, which wasn't pursued. Band edges are the bulk crystal's in the same functional, placed in the cell by the potential at its atoms. For the lower density, only each region's lowest site, and any undistorted rival of a distorted one, were relaxed again by r²SCAN in a wider cell, with spin where they had it and values on 3×3. The meshes leave a change of under about 0.03 eV between the densities unresolved. A site has spin only where a moment is given. Nothing has spin–orbit coupling.", "check_against_measurements": "This method failed its check against measurements: r²SCAN missed 14 segregation and partition energies at silicides and germanides by 0.46 eV (root mean square), against 0.28 eV for guessing zero, though nearly all of those rest on one study each and about half weren't at equilibrium. Its shifts at the lowest site missed 22 measured changes in the effective barrier, mostly at unknown densities of dopant, by 0.26 eV, against 0.29 eV for guessing no change, and had the right sign for only 11 of the 15 that were 0.1 eV or more. No measurement tested the segregation energy from the semiconductor's interior, which site is lowest, the barriers themselves, or any value in HSE06 or at the lower density.", "numerical_checks": "In 24 cases at contacts, r²SCAN single points in VASP came within 0.08 eV of our DFT code's for one segregation energy each and any shift, and a finer k-mesh moved those by up to 0.04 eV. A longer search found no lower site for that energy but for a form of Se in Si that only a dense sheet can take. A slab thinner by a fifth moved four dopants' energies at one contact by up to 0.07 eV from the semiconductor's interior and 0.13 eV from the metal's.", "limits": "This is one ordered interface at 0 K, with one dopant atom in each cell. It has no steps, dislocations, vacancies, clusters or second phases, which can dominate a real sample, and nothing tests whether so much of the dopant would dissolve.", "interface": "Calculated figures here are r²SCAN's, unless another method is named. TiSi (FeB type, space group Pnma, with a = 6.51, b = 3.63 and c = 4.99 Å before straining) is laid with its (101) face on Si(001), and its [0 1 0] direction along the semiconductor's [1 −1 0]. The semiconductor has r²SCAN's own lattice, and the contact is strained to fit it, by +6.0% along that direction and −6.1% across it. This orientation was picked because it fits a small cell, and needn't be the one in which a real film grows. The Si ends in a plane of 4 Si, with 2 bonds between those atoms. The next plane has 4 Si and 2 Ti, and the one over it 4 Si and 2 Ti. The bonds from the semiconductor to the contact, up to 1.2 times the sum of the covalent radii, are 8 Si–Ti of 2.70 to 2.83 Å and 2 Si–Si of 2.55 Å. The slab has 30 Å of the semiconductor under 13 Å of the contact. The contact's far face is held on the strained crystal's sites, and is bare. Hydrogen closes every bond of the semiconductor's far face. The learned potential PET-MAD searched over where each crystal ends and how the two lie, with single atoms of Ti and Si added or removed, and r²SCAN relaxed 10 of its lowest structures. The lowest of those was taken. Short anneals with that potential then found no lower arrangement of the same atoms. The search may have missed a lower structure, and kept only abrupt ones, so any mixing or further reaction of the two crystals is left out. The structure wasn't compared with a measured one.", "definitions": "The segregation energy is that of the cell with Ni on the lowest site found at the interface, less that with it on the lowest found in one side's interior, both in place of Ti. It is negative where the dopant prefers the interface, which reaches from about 2.7 Å under the boundary to 4.0 Å over it. The boundary is the height at which Si, below, meets TiSi. The energies in sites count from that lowest site at the interface. Every cell is neutral and has one dopant, so in an interior too the dopants form a sheet. Its carriers can pass to the other side, 1 to 2 nm away, so that reference isn't a bulk crystal's at a set Fermi level. The shift is the doped cell's barrier for electrons less the clean cell's, from the electrostatic potential at the deep atoms of each side, so that it includes any band bending in the first 1 to 2 nm. The barrier for holes changes by as much the other way. A barrier lies between the Fermi level and a band edge of bulk Si, and is negative where the Fermi level is in that band. Ni was also tried in place of Si or as an interstitial, with DFT only where the potential put that near the lowest. Sites that replace different atoms are compared at the chemical potentials that the crystals Si and TiSi set.", "warnings": ["Some of these results are doubtful; see the notes after them."], "dopant_density_in_1e14_per_cm2": 1.69, "segregation_energy_eV": {"from the interior of TiSi": {"r2SCAN": -0.22, "HSE06": -0.22}}, "electron_barrier_shift_eV": {"r2SCAN": 0.1, "HSE06": 0.12}, "lowest_site_at_the_interface": {"relaxed_in": "r2SCAN", "place": "the first atomic layer of TiSi", "sort": "in place of Ti", "height_over_the_boundary_A": 1.1, "neighbours": "6 Si at 2.22 to 2.60 Å and 2 Ti at 2.84 to 2.96 Å", "replaces_atom": 101, "moved_off_that_site_A": 0.6}, "barriers_eV": {"r2SCAN": {"clean": {"for electrons": 0.44, "for holes": 0.34}, "doped": {"for electrons": 0.54, "for holes": 0.24}}, "HSE06": {"clean": {"for electrons": 0.6, "for holes": 0.56}, "doped": {"for electrons": 0.72, "for holes": 0.44}}}, "at_a_lower_density_in_r2SCAN": {"dopant_density_in_1e14_per_cm2": 0.84, "segregation_energy_eV": {"from the interior of TiSi": -0.53}, "electron_barrier_shift_eV": 0.01, "neighbours_at_the_interface": "7 Si at 2.31 to 2.63 Å and 5 Ti at 2.98 to 3.14 Å"}, "over_all_sorts_of_site_in_r2SCAN": {"lowest_sort": {"at the interface": "as an interstitial", "inside Si": "as an interstitial", "inside TiSi": "in place of Ti"}, "segregation_energy_eV": {"from the interior of Si": -2.22, "from the interior of TiSi": -1.91}, "electron_barrier_shift_eV": -0.12}, "sites": [{"relaxed_in": "r2SCAN", "place": "the interior of Si", "sort": "as an interstitial", "height_over_the_boundary_A": -14.8, "neighbours": "6 Si at 2.29 to 2.36 Å", "counts_as_the_interface": false, "energy_eV": {"r2SCAN": 0.54}}, {"relaxed_in": "r2SCAN", "place": "the interior of Si", "sort": "as an interstitial", "height_over_the_boundary_A": -13.7, "neighbours": "6 Si at 2.29 to 2.36 Å", "counts_as_the_interface": false, "energy_eV": {"r2SCAN": 0.53}}, {"relaxed_in": "r2SCAN", "place": "the interface", "sort": "as an interstitial", "height_over_the_boundary_A": 0.1, "neighbours": "7 Si at 2.26 to 2.42 Å and 3 Ti at 2.92 to 3.16 Å", "counts_as_the_interface": true, "energy_eV": {"r2SCAN": -1.68, "HSE06": -1.74}, "electron_barrier_shift_eV": {"r2SCAN": -0.12, "HSE06": -0.14}}, {"relaxed_in": "r2SCAN", "place": "the first atomic layer of TiSi", "sort": "in place of Ti", "height_over_the_boundary_A": 1.1, "neighbours": "6 Si at 2.22 to 2.60 Å and 2 Ti at 2.84 to 2.96 Å", "replaces_atom": 101, "moved_off_that_site_A": 0.6, "counts_as_the_interface": true, "energy_eV": {"r2SCAN": 0.0, "HSE06": 0.0}, "electron_barrier_shift_eV": {"r2SCAN": 0.1, "HSE06": 0.12}}, {"relaxed_in": "r2SCAN", "place": "the first atomic layer of TiSi", "sort": "in place of Ti", "height_over_the_boundary_A": 1.3, "neighbours": "6 Si at 2.24 to 2.60 Å and 3 Ti at 2.81 to 2.95 Å", "replaces_atom": 101, "moved_off_that_site_A": 0.6, "counts_as_the_interface": true, "energy_eV": {"r2SCAN": 0.07}, "electron_barrier_shift_eV": {"r2SCAN": 0.15}}, {"relaxed_in": "r2SCAN", "place": "the second atomic layer of TiSi", "sort": "in place of Ti", "height_over_the_boundary_A": 2.4, "neighbours": "7 Si at 2.31 to 2.76 Å and 5 Ti at 3.00 to 3.18 Å", "replaces_atom": 103, "counts_as_the_interface": true, "energy_eV": {"r2SCAN": 0.05, "HSE06": 0.11}, "electron_barrier_shift_eV": {"r2SCAN": 0.02, "HSE06": 0.02}}, {"relaxed_in": "r2SCAN", "place": "the third atomic layer of TiSi", "sort": "in place of Ti", "height_over_the_boundary_A": 3.5, "neighbours": "7 Si at 2.37 to 3.13 Å and 6 Ti at 3.06 to 3.35 Å", "replaces_atom": 102, "counts_as_the_interface": true, "energy_eV": {"r2SCAN": 0.21}, "electron_barrier_shift_eV": {"r2SCAN": 0.05}}, {"relaxed_in": "r2SCAN", "place": "the interior of TiSi", "sort": "in place of Ti", "height_over_the_boundary_A": 8.5, "neighbours": "7 Si at 2.49 to 2.59 Å and 8 Ti at 3.17 to 3.38 Å", "replaces_atom": 130, "counts_as_the_interface": false, "energy_eV": {"r2SCAN": 0.22, "HSE06": 0.22}}], "change_in_an_electrons_potential_energy": {"about": "In r²SCAN, with the dopant on that lowest site: the median over the other atoms in slices of 4 Å, against the deep atoms of Si.", "height_over_the_boundary_A": [-30, -27, -22, -18, -14, -10, -6, -2, 2, 6, 10, 13], "eV": [0.0, 0.0, 0.0, 0.0, 0.0, 0.0, 0.0, -0.01, -0.08, -0.1, -0.1, -0.1]}, "structures": {"about": "Cartesian positions in Å, both relaxed in r²SCAN. The doped one has the lowest site at the interface, and began from PET-MAD's relaxed structure. Atoms count from 1.", "cell": [[7.6993, 0.0, 0.0], [0.0, 7.6993, 0.0], [0.0, 0.0, 58.937]], "boundary_z": 38.38, "held_atoms": [1, 2, 9, 10, 17, 18, 25, 26, 33, 34, 35, 36, 37, 38, 39, 40, 143, 144, 146, 147, 148, 149, 154, 155, 157, 158, 159, 160], "clean": ["Si 3.558 3.859 7.873", "Si 3.905 5.785 9.158", "Si 5.826 1.935 10.518", "Si 5.789 3.859 11.877", "Si 0.015 0.010 13.238", "Si 0.017 1.935 14.599", "Si 1.942 5.784 15.960", "Si 1.942 0.009 17.321", "Si 3.558 0.010 7.871", "Si 3.905 1.934 9.159", "Si 5.826 5.784 10.518", "Si 5.789 0.010 11.878", "Si 0.015 3.859 13.238", "Si 0.017 5.784 14.599", "Si 1.942 1.934 15.960", "Si 1.942 3.859 17.322", "Si 7.407 3.860 7.876", "Si 0.057 5.785 9.161", "Si 1.977 1.935 10.519", "Si 1.940 3.860 11.879", "Si 3.865 0.010 13.239", "Si 3.867 1.935 14.600", "Si 5.792 5.784 15.960", "Si 5.792 0.009 17.321", "Si 7.407 0.011 7.877", "Si 0.057 1.935 9.160", "Si 1.977 5.784 10.519", "Si 1.940 0.010 11.879", "Si 3.865 3.859 13.239", "Si 3.867 5.784 14.600", "Si 5.792 1.934 15.960", "Si 5.792 3.859 17.322", "H 2.086 3.859 7.664", "H 4.129 3.859 6.501", "H 2.086 0.010 7.659", "H 4.132 0.010 6.502", "H 0.270 3.860 6.501", "H 5.933 3.861 7.679", "H 5.932 0.012 7.684", "H 0.266 0.010 6.500", "Si 3.867 3.859 18.683", "Si 3.867 5.784 20.044", "Si 5.792 1.933 21.404", "Si 5.792 3.858 22.764", "Si 0.018 0.009 24.129", "Si 0.018 1.936 25.489", "Si 1.943 5.779 26.847", "Si 1.943 0.006 28.202", "Si 3.868 3.860 29.581", "Si 3.867 0.009 18.682", "Si 3.867 1.933 20.043", "Si 5.792 5.784 21.405", "Si 5.792 0.009 22.767", "Si 0.018 3.857 24.124", "Si 0.018 5.780 25.487", "Si 1.943 1.936 26.850", "Si 1.943 3.859 28.217", "Si 3.868 0.005 29.560", "Si 0.018 3.859 18.683", "Si 0.018 5.784 20.044", "Si 1.942 1.933 21.404", "Si 1.942 3.858 22.764", "Si 3.867 0.009 24.129", "Si 3.867 1.936 25.489", "Si 5.792 5.779 26.847", "Si 5.792 0.006 28.202", "Si 0.018 3.860 29.581", "Si 0.018 0.009 18.682", "Si 0.018 1.933 20.043", "Si 1.942 5.784 21.405", "Si 1.942 0.009 22.767", "Si 3.867 3.857 24.124", "Si 3.867 5.780 25.487", "Si 5.792 1.936 26.850", "Si 5.792 3.859 28.217", "Si 0.018 0.005 29.560", "Si 3.868 5.793 30.936", "Si 5.792 1.918 32.286", "Si 5.792 3.852 33.621", "Si 0.018 0.026 35.060", "Si 0.018 1.956 36.416", "Si 1.943 4.908 37.554", "Si 3.868 1.921 30.927", "Si 5.792 5.797 32.298", "Si 5.792 0.013 33.684", "Si 0.018 3.820 34.972", "Si 0.018 5.747 36.340", "Si 1.943 2.476 37.736", "Si 0.018 5.793 30.936", "Si 1.943 1.918 32.286", "Si 1.943 3.851 33.621", "Si 3.868 0.026 35.060", "Si 3.868 1.956 36.416", "Si 5.793 4.908 37.555", "Si 0.018 1.921 30.927", "Si 1.943 5.797 32.299", "Si 1.943 0.013 33.684", "Si 3.868 3.820 34.972", "Si 3.868 5.747 36.341", "Si 5.792 2.475 37.736", "Ti 0.018 6.099 39.031", "Ti 1.943 6.933 41.613", "Ti 1.943 2.291 40.561", "Si 0.018 0.567 40.462", "Si 1.943 4.845 40.227", "Si 1.943 0.226 38.945", "Si 0.018 3.559 39.370", "Ti 0.018 1.436 42.909", "Ti 1.943 5.262 44.535", "Ti 0.018 4.492 41.888", "Si 0.018 3.557 44.438", "Si 1.943 0.146 44.112", "Si 1.943 3.149 42.990", "Si 0.018 6.550 43.343", "Ti 3.868 6.099 39.031", "Ti 5.792 6.933 41.613", "Ti 5.793 2.291 40.560", "Si 3.868 0.567 40.462", "Si 5.793 4.845 40.227", "Si 5.792 0.225 38.945", "Si 3.868 3.559 39.371", "Ti 3.868 1.436 42.909", "Ti 5.793 5.262 44.535", "Ti 3.867 4.492 41.888", "Si 3.868 3.557 44.438", "Si 5.793 0.146 44.111", "Si 5.793 3.149 42.990", "Si 3.868 6.550 43.343", "Ti 1.943 2.208 45.552", "Ti 0.018 4.408 46.861", "Ti 0.018 7.451 45.845", "Si 1.943 6.110 46.969", "Si 0.018 1.820 47.286", "Ti 5.792 2.208 45.552", "Ti 3.868 4.408 46.861", "Ti 3.868 7.451 45.845", "Si 5.793 6.110 46.969", "Si 3.868 1.820 47.286", "Ti 1.943 5.149 49.510", "Ti 1.943 0.538 48.501", "Si 0.018 6.525 48.433", "Si 1.943 3.115 48.041", "Ti 0.018 7.388 50.852", "Ti 1.943 3.520 52.437", "Ti 0.018 2.761 49.760", "Si 0.018 1.816 52.369", "Si 1.943 6.098 52.033", "Si 1.943 1.393 50.919", "Si 0.018 4.810 51.255", "Ti 5.793 5.149 49.510", "Ti 5.793 0.538 48.501", "Si 3.868 6.525 48.433", "Si 5.793 3.115 48.040", "Ti 3.868 7.388 50.852", "Ti 5.793 3.520 52.437", "Ti 3.868 2.761 49.760", "Si 3.868 1.816 52.369", "Si 5.793 6.098 52.033", "Si 5.793 1.393 50.919", "Si 3.868 4.810 51.255"], "doped": ["Si 3.558 3.859 7.831", "Si 3.905 5.785 9.117", "Si 5.823 1.933 10.479", "Si 5.773 3.857 11.840", "Si -0.004 0.006 13.203", "Si -0.011 1.931 14.565", "Si 1.910 5.778 15.928", "Si 1.900 0.004 17.290", "Si 3.558 0.010 7.830", "Si 3.905 1.934 9.117", "Si 5.823 5.783 10.479", "Si 5.774 0.008 11.840", "Si -0.004 3.856 13.202", "Si -0.011 5.780 14.565", "Si 1.910 1.929 15.928", "Si 1.901 3.854 17.292", "Si 7.407 3.860 7.834", "Si 0.057 5.785 9.119", "Si 1.974 1.933 10.480", "Si 1.925 3.857 11.841", "Si 3.846 0.006 13.203", "Si 3.839 1.931 14.566", "Si 5.760 5.778 15.928", "Si 5.750 0.004 17.290", "Si 7.407 0.011 7.835", "Si 0.057 1.935 9.119", "Si 1.974 5.783 10.480", "Si 1.925 0.008 11.841", "Si 3.846 3.856 13.203", "Si 3.839 5.780 14.566", "Si 5.760 1.929 15.928", "Si 5.750 3.854 17.292", "H 2.086 3.859 7.622", "H 4.129 3.859 6.460", "H 2.086 0.010 7.617", "H 4.132 0.010 6.460", "H 0.270 3.860 6.459", "H 5.933 3.861 7.637", "H 5.932 0.012 7.643", "H 0.266 0.010 6.458", "Si 3.822 3.852 18.655", "Si 3.813 5.777 20.017", "Si 5.734 1.924 21.380", "Si 5.724 3.849 22.741", "Si -0.053 -0.001 24.109", "Si -0.062 1.926 25.469", "Si 1.856 5.765 26.831", "Si 1.846 -0.006 28.185", "Si 3.772 3.845 29.572", "Si 3.822 0.002 18.653", "Si 3.812 1.926 20.016", "Si 5.734 5.776 21.380", "Si 5.724 0.000 22.746", "Si -0.053 3.847 24.101", "Si -0.063 5.768 25.467", "Si 1.858 1.926 26.834", "Si 1.849 3.847 28.207", "Si 3.772 -0.011 29.536", "Si -0.027 3.852 18.655", "Si -0.037 5.777 20.017", "Si 1.885 1.924 21.379", "Si 1.875 3.849 22.740", "Si 3.796 -0.001 24.110", "Si 3.786 1.926 25.471", "Si 5.709 5.765 26.829", "Si 5.701 -0.006 28.182", "Si -0.080 3.848 29.574", "Si -0.027 0.002 18.653", "Si -0.037 1.926 20.017", "Si 1.885 5.776 21.380", "Si 1.875 0.000 22.745", "Si 3.796 3.848 24.103", "Si 3.786 5.769 25.469", "Si 5.709 1.927 26.832", "Si 5.699 3.847 28.205", "Si -0.081 -0.005 29.547", "Si 3.767 5.785 30.922", "Si 5.670 1.896 32.280", "Si 5.664 3.837 33.602", "Si -0.102 0.010 35.083", "Si -0.081 1.971 36.402", "Si 1.705 5.016 37.617", "Si 3.757 1.896 30.909", "Si 5.684 5.791 32.294", "Si 5.675 0.000 33.698", "Si -0.093 3.805 34.912", "Si -0.151 5.695 36.309", "Si 1.831 2.532 37.752", "Si -0.087 5.785 30.928", "Si 1.834 1.892 32.273", "Si 1.836 3.836 33.587", "Si 3.739 0.025 35.072", "Si 3.759 1.971 36.419", "Si 5.632 4.970 37.512", "Si -0.095 1.907 30.921", "Si 1.841 5.791 32.284", "Si 1.820 -0.003 33.689", "Si 3.740 3.820 34.968", "Si 3.656 5.741 36.342", "Si 5.700 2.519 37.722", "Ni 0.486 6.090 39.437", "Ti 2.040 6.950 41.653", "Ti 1.863 2.276 40.550", "Si 0.023 0.489 40.424", "Si 2.036 4.794 40.369", "Si 1.965 0.224 38.965", "Si 0.078 3.666 39.326", "Ti 0.084 1.434 42.878", "Ti 1.952 5.275 44.533", "Ti -0.052 4.511 41.882", "Si 0.048 3.553 44.425", "Si 1.974 0.148 44.120", "Si 1.978 3.202 42.937", "Si 0.038 6.571 43.327", "Ti 3.803 6.117 39.005", "Ti 5.758 6.952 41.615", "Ti 5.877 2.328 40.508", "Si 3.873 0.635 40.446", "Si 5.890 5.009 40.001", "Si 5.764 0.163 38.968", "Si 3.839 3.548 39.355", "Ti 3.866 1.437 42.909", "Ti 5.834 5.261 44.523", "Ti 4.055 4.502 41.864", "Si 3.894 3.571 44.418", "Si 5.817 0.164 44.097", "Si 5.836 3.096 42.988", "Si 3.905 6.544 43.369", "Ti 1.971 2.221 45.536", "Ti 0.037 4.412 46.853", "Ti 0.031 7.456 45.838", "Si 1.959 6.119 46.963", "Si 0.034 1.824 47.282", "Ti 5.809 2.217 45.552", "Ti 3.882 4.415 46.850", "Ti 3.901 7.457 45.855", "Si 5.811 6.110 46.963", "Si 3.882 1.828 47.286", "Ti 1.946 5.152 49.508", "Ti 1.957 0.542 48.499", "Si 0.029 6.529 48.428", "Si 1.955 3.120 48.033", "Ti 0.018 7.388 50.852", "Ti 1.943 3.520 52.437", "Ti 0.026 2.762 49.758", "Si 0.018 1.816 52.369", "Si 1.943 6.098 52.034", "Si 1.943 1.393 50.920", "Si 0.018 4.810 51.255", "Ti 5.802 5.154 49.510", "Ti 5.800 0.542 48.499", "Si 3.879 6.524 48.431", "Si 5.806 3.122 48.037", "Ti 3.868 7.388 50.852", "Ti 5.793 3.520 52.437", "Ti 3.874 2.762 49.758", "Si 3.868 1.816 52.369", "Si 5.793 6.098 52.034", "Si 5.793 1.393 50.920", "Si 3.868 4.810 51.255"]}, "notes_on_the_results": {"warnings": ["At the interface r²SCAN puts Ni 1.68 eV lower as an interstitial, so the main values aren't those of its lowest site.", "At the interface, the lowest site is a distorted one only at the higher density, and the lower density's values take an undistorted one.", "In r²SCAN the segregation energy from TiSi changes by −0.31 eV at the lower density, so the main value isn't a lone dopant's."]}, "run_times": ["r²SCAN relaxation in our DFT code, 27 runs (160 to 320 atoms): 206 to 1,010 s each on 16 vCPUs (AMD EPYC).", "search of the dopant's sites with the learned potential PET-MAD (160 atoms): 703 s on 16 vCPUs (AMD EPYC).", "r²SCAN single point in our DFT code, 25 runs (2 to 320 atoms): 3 to 653 s each on 16 vCPUs (AMD EPYC).", "HSE06 single point in our DFT code, 10 runs (160 to 161 atoms): 288 to 573 s each on 32 vCPUs (AMD EPYC).", "HSE06 single point in our DFT code (2 atoms): 7 s on 16 vCPUs (AMD EPYC).", "HSE06 single point in our DFT code (8 atoms): 61 s on 16 vCPUs (AMD EPYC).", "r²SCAN band edges of a bulk crystal in our DFT code, 2 runs (2 atoms): 5 s each on 16 vCPUs (AMD EPYC).", "HSE06 band edges of a bulk crystal in our DFT code (2 atoms): 7 s on 16 vCPUs (AMD EPYC)."]}